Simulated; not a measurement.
{"formula": "La5As4Se", "space_group": "C2/m", "property": "optical response and colour of a metal", "method": {"name": "r²SCAN+rVV10", "program": "dft", "known_error": "In our tests on 21 metals, its reflectance near 633 nm missed the measured one by 4 percentage points in the median, but by 19 to 28 in copper, TiN and AuAl₂, and in an earlier test by 38 in VN."}, "notes": ["The spectrum is that of independent particles, without local fields or spin–orbit coupling. The free electrons' damping isn't calculated, but taken as 0.1 eV. The transitions between bands are smeared by 0.1 eV, and their lifetimes, which would smooth peaks and dips, are left out.", "A reflectance is a flat surface's at normal incidence, and the colour is that of its mirror reflection in daylight. They and ε are means over polarisations. The film is free-standing and has that mean ε, and the sunlight is AM1.5G. The sphere is far smaller than the wavelength, and a value for a range is a mean over photon energy.", "r²SCAN+rVV10 misplaces the f levels of La, so the transitions from or to them are unreliable.", "The lowest plasmon is taken as the first energy at which ε₁ rises through zero with an ε₂ under 2, or under 5 if that zero is sharp. The strongest peak of energy loss can lie far higher."], "structure": {"cell": {"a": 14.439, "b": 4.354, "c": 10.659, "beta": 119.51}, "sites": [["La", "2a", 0, 0, 0], ["La", "4i", 0.2023, 0, 0.8042], ["La", "4i", 0.3976, 0, 0.6033], ["As", "4i", 0.2012, 0, 0.3016], ["As", "4i", 0.4008, 0, 0.1025], ["Se", "2c", 0, 0, 0.5]], "relaxed_in": "r²SCAN+rVV10", "starting_structure": "a guess, made by putting other elements into another crystal's structure, and relaxing or resizing it with learned potentials"}, "values": {"unscreened_plasma_energy_of_free_electrons_eV": 3.06, "least_unscreened_plasma_energy_over_polarisations_eV": 3.0, "polarisation_of_plasmon_and_onset": "none, as they are those of the mean ε", "lowest_plasmon_eV": 0.94, "interband_onset_eV": 1.41, "width_of_clear_window_above_plasmon_eV": 0.47, "reflectance_percent": {"450 nm": 30, "550 nm": 31, "633 nm": 33, "650 nm": 33}, "permittivity_at_633_nm": {"ε1": 9.8, "ε2": 7.1}, "interband_ε2": {"0.5 eV": 0.19, "0.75 eV": 0.08, "1 eV": 0.07, "1.25 eV": 0.19, "1.5 eV": 1.9, "2 eV": 7.2, "3 eV": 7.3, "5 eV": 7.9}, "colour_CIELAB": {"L*": 63, "a*": 2, "b*": 2, "C*": 2}, "sunlight_absorbed_by_an_opaque_piece_percent": 67, "daylight_through_a_10_nm_film_percent": 48, "width_of_hyperbolic_range_eV": 0.0, "absorption_of_a_small_sphere_in_water_um2_per_um3": {"400 to 700 nm": 9.6, "700 to 1350 nm": 2.6}, "mean_interband_ε2_from_800_to_2500_nm": 0.38}, "ground_state": {"method": "r²SCAN+rVV10", "program": "dft", "energy_above_hull_meV_per_atom": 1, "magnetic_order": "none"}, "notes_on_the_results": {"notes": ["The free electrons' plasma energy is 3.06 eV (3.1 along b, 3.1 at 5° from a and 3.0 nearly perpendicular to the ab plane). With the transitions between bands, the lowest plasmon lies at 0.94 eV, where the mean ε₁ rises through zero and ε₂, with the free electrons' part, is 1.2.", "Up to 8 eV, the mean ε₂ of the transitions between bands has local peaks of 7.4 at 2.1 eV, 10 at 4.2 eV and 9.6 at 6.2 eV. It first reaches 1 at 1.41 eV. It stays under 1 from the plasmon up to 1.41 eV, which is a clear window of 0.47 eV.", "Between 0.5 and 5 eV, a small sphere of it in water absorbs with its most prominent peak at 0.83 eV, where its cross-section for each volume is 52 μm² per μm³ and ε is −3.6 + 1.7i for the polarisation that absorbs most. The sphere's plasmon needs ε₁ near −3.5 and a small ε₂."]}, "run_times": {"this_property": ["r²SCAN+rVV10 single point with independent-particle optics (10 atoms, 216 k-points, 108-point k-mesh for the optics, 207 bands, k·p interpolation between the k-points): 82 s on 16 vCPUs (AMD EPYC)."]}}